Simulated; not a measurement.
{"formula": "K2Sn2Se5", "space_group": "C2/c", "property": "spin–orbit splittings at the band edges", "method": {"name": "r²SCAN with spin–orbit coupling", "program": "dft", "known_error": "In our tests on 11 semiconductors with no atom heavier than tellurium, r²SCAN's split-off energies were typically 5% under the measured ones (in Carrier and Wei, arXiv:cond-mat/0403409), while its gaps are usually too narrow, and its spin splittings have had only one test against measurement (Sakano et al., arXiv:1205.3005)."}, "notes": ["The bands, and so the gap, were made self-consistent with spin–orbit coupling, with no atom moved.", "The crystal has an inversion, which with time reversal keeps every level twofold, so no band's spins are split.", "Coordinates of k are in the reciprocal axes of the conventional cell.", "The remaining notes are on the crystal's structure and ground state.", "The gap in r²SCAN+rVV10 is typically 20 to 30% too narrow, by our tests."], "values": {"r²SCAN_gap_without_the_coupling_eV": 1.3, "r²SCAN_gap_with_the_coupling_eV": 1.29, "valence_top_at": "zone-boundary point k = (1, 0, 0)", "conduction_bottom_at": "Γ", "valence_spin_splitting_meV": 0, "valence_spin_splitting_coefficient_α_eV_Å": 0, "conduction_spin_splitting_meV": 0, "conduction_spin_splitting_coefficient_α_eV_Å": 0}, "structure": {"cell": {"a": 11.564, "b": 8.068, "c": 12.033, "beta": 108.19}, "sites": [["K", "8f", 0.2331, 0.1656, 0.3193], ["Sn", "8f", 0.0946, 0.3453, 0.941], ["Se", "4e", 0, 0.8282, 0.25], ["Se", "8f", 0.0205, 0.3622, 0.1219], ["Se", "8f", 0.1948, 0.042, 0.0394]], "relaxed_in": "r²SCAN+rVV10", "starting_structure": "a calculated one from the Materials Project"}, "ground_state": {"method": "r²SCAN+rVV10", "program": "dft", "energy_above_hull_meV_per_atom": 0, "magnetic_order": "none"}, "notes_on_the_results": {"notes": ["Without the coupling, neither edge is a threefold level that lies clear of the other bands, so no split-off energy is given."]}, "run_times": {"this_property": ["r²SCAN single point (18 atoms, 24 k-points): 17 s on 4 vCPUs (AMD EPYC).", "r²SCAN single point (18 atoms, 72 k-points): 11 s on 16 vCPUs (AMD EPYC).", "r²SCAN single point with band energies, 2 runs (18 atoms, 24 k-points): 11 s (bands at 34 k-points) and 13 s (bands at 50 k-points) on 16 vCPUs (AMD EPYC).", "r²SCAN+SOC single point with band energies (18 atoms, 24 k-points, with a search for the band edges over many further k-points): 36 s on 16 vCPUs (AMD EPYC).", "Together these used 20 vCPU-minutes."]}}